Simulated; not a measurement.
{"formula": "Pd7Sb3", "space_group": "C2/m", "property": "electric field gradients and quadrupole couplings", "method": {"name": "r²SCAN", "program": "our DFT code", "known_error": "In our tests on 74 crystals, 83 quadrupole couplings of various elements lay typically 10% from the measured ones, and within 25% four times in five, though small ones can be far off."}, "notes": ["The gradients are for atoms at rest. Vzz is the tensor's principal value of largest size. A coupling is the size of eQVzz/h, for the isotope's tabulated quadrupole moment Q (Stone, IAEA, INDC(NDS)-0833, 2021). A site's number counts its element's sites in the structure's order.", "Spin–orbit coupling is left out, which can move the gradients at and beside Sb. In our tests it moved some heavy elements' by next to nothing, and Bi's in Bi₂Se₃ by over half.", "At Pd1, Pd2, Pd3 and Pd4, a coarser mesh of k-points may change the gradient by up to a quarter, or by 0.04 × 10²¹ V/m² where it is small."], "caution": "Some of these results are doubtful; see the notes after them.", "values": {"sites": {"Pd1": {"Vzz_1e21_V_per_m2": -6.9, "asymmetry": 0.34, "isotope": "105Pd", "quadrupole_coupling_size_MHz": 110, "highest_NQR_line_MHz": 32.3}, "Pd2": {"Vzz_1e21_V_per_m2": -1.5, "asymmetry": 0.72, "isotope": "105Pd", "quadrupole_coupling_size_MHz": 23.9, "highest_NQR_line_MHz": 6.63}, "Pd3": {"Vzz_1e21_V_per_m2": -3.6, "asymmetry": 0.35, "isotope": "105Pd", "quadrupole_coupling_size_MHz": 57.4, "highest_NQR_line_MHz": 16.8}, "Pd4": {"Vzz_1e21_V_per_m2": -6.04, "asymmetry": 0.24, "isotope": "105Pd", "quadrupole_coupling_size_MHz": 96.5, "highest_NQR_line_MHz": 28.6}, "Sb1": {"Vzz_1e21_V_per_m2": 12.2, "asymmetry": 0.08, "Vzz_axis": "at 88° to its shortest bond (to Pd)", "isotope": "121Sb", "quadrupole_coupling_size_MHz": 160, "highest_NQR_line_MHz": 48.0}, "Sb2": {"Vzz_1e21_V_per_m2": 9.6, "asymmetry": 0.35, "Vzz_axis": "at 73° to its shortest bond (to Pd)", "isotope": "121Sb", "quadrupole_coupling_size_MHz": 126, "highest_NQR_line_MHz": 36.9}}}, "structure": {"cell": {"a": 14.469, "b": 4.281, "c": 5.795, "beta": 107.81}, "sites": [["Pd", "2a", 0, 0, 0], ["Pd", "4i", 0.2017, 0, 0.6419], ["Pd", "4i", 0.3699, 0, 0.1145], ["Pd", "4i", 0.4188, 0, 0.6497], ["Sb", "2c", 0, 0, 0.5], ["Sb", "4i", 0.1903, 0, 0.1758]], "relaxed_in": "r²SCAN", "starting_structure": "a calculated one from the Alexandria database"}, "ground_state": {"method": "r²SCAN", "program": "our DFT code", "energy_above_hull_meV_per_atom": 81, "magnetic_order": "none"}, "notes_on_the_results": {"notes": ["By Löwdin's projections, Sb1's p orbital along the axis of Vzz holds 1.06 electrons, and the two across it 1.12 each on average; Sb2's p orbital along the axis of Vzz holds 1.05 electrons, and the two across it 1.12 each on average. These counts move charge from anions to cations, so they compare only between sites with like neighbours, and to about 0.03 electron. In our tests an imbalance of under 0.2 electron followed the gradient poorly.", "The gradient at Pd1, Pd2, Pd3 and Pd4 is what is left of large parts that cancel. In our repeats of gradients over 0.3 × 10²¹ V/m² that passed our other checks, our DFT code's and VASP's sizes differed by over a quarter at 3 of 36 sites of Pd and 12 of 55 of Pt.", "The remaining notes are on the crystal's structure and ground state.", "Another structure of this formula, one built by analogy with a form of Pd₇P₃, in space group R-3, lies 7 meV per atom below the crystal."]}, "run_times": {"this_property": ["Our DFT code, r²SCAN single point with electric field gradients, 2 runs (10 atoms): 44 s (1,152 k-points) and 74 s (2,520 k-points) on 16 vCPUs (Intel Xeon).", "Our DFT code, r²SCAN single point (10 atoms, 540 k-points): 29 s on 16 vCPUs (Intel Xeon).", "Together these used 39 vCPU-minutes."]}}